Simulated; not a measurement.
{"material": "amorphous Si₄₇H₂₉N₁₈C₆ at 2.487 g/cm³", "nominal_atomic_percent": {"C": 6.0, "H": 29.0, "N": 18.0, "Si": 47.0}, "how_its_cells_were_made": "Learned potentials (NEPs) cooled 6 melts of about 126 atoms (starting temperature 3100 to 3600 K) at 6.7 to 28 K/ps, at the stated density. Of several coolings of each, the amorphous one of lowest energy was annealed by the learned potential PET-MAD. The amorphous ones were 6 from NEP89. VASP, in r²SCAN+rVV10 without spin, then relaxed each glass's atoms at 0 K. Springs hindered gas molecules from forming while it was hot. The density is an input. So fast a quench leaves far more dangling bonds than a real film has, and the composition may really crystallise or unmix.", "remarks": ["Some of these results are doubtful; see the notes after them."], "cell": "Number 2 of 6. One cell's values scatter about the glass's.", "atoms_in_the_cell": {"C": 7, "H": 36, "N": 22, "Si": 58}, "structure": {"method": "A learned potential's quench, last relaxed in r²SCAN+rVV10 by our DFT code.", "cubic_cell_side_angstrom": 11.116, "positions_angstrom": {"C": [[1.07, 10.41, 0.56], [3.91, 9.76, 7.74], [4.0, 10.56, 10.64], [5.97, 5.41, 9.63], [6.17, 1.99, 9.94], [1.37, 6.52, 3.8], [2.93, 2.06, 8.84]], "H": [[5.13, 1.85, 10.23], [8.25, 6.16, 10.99], [3.5, 9.61, 10.47], [0.78, 6.42, 4.7], [1.13, 11.06, 10.8], [5.14, 0.94, 7.76], [4.58, 10.82, 9.77], [3.19, 9.95, 8.52], [1.96, 10.57, 1.17], [5.91, 5.67, 8.58], [5.68, 5.19, 4.73], [8.05, 8.45, 10.95], [6.37, 3.05, 9.93], [5.25, 3.62, 8.07], [3.36, 1.08, 9.02], [8.39, 2.87, 9.29], [5.27, 4.6, 9.81], [3.15, 2.76, 0.35], [6.81, 1.5, 10.68], [5.24, 1.02, 5.63], [0.99, 1.57, 1.46], [10.9, 5.61, 7.34], [4.77, 4.33, 0.75], [6.98, 5.05, 9.82], [2.82, 4.24, 1.54], [3.29, 4.73, 4.28], [8.37, 7.41, 9.37], [3.24, 0.21, 10.78], [7.91, 3.87, 10.83], [2.02, 1.87, 8.25], [8.28, 5.17, 8.2], [4.39, 10.69, 7.48], [0.2, 10.72, 1.13], [9.58, 10.69, 3.44], [3.37, 9.46, 6.84], [10.07, 10.6, 10.37]], "N": [[6.73, 10.27, 0.48], [4.64, 9.33, 2.15], [6.04, 8.08, 6.8], [4.74, 9.68, 4.89], [5.78, 8.27, 9.72], [1.44, 7.7, 6.94], [8.46, 7.45, 2.24], [1.69, 7.76, 1.38], [6.17, 6.88, 1.12], [8.72, 4.74, 1.87], [1.7, 8.24, 9.75], [3.93, 6.74, 2.66], [10.11, 7.09, 5.48], [2.08, 9.45, 3.72], [2.2, 5.04, 1.47], [3.83, 7.05, 5.41], [10.67, 8.67, 2.98], [6.16, 7.65, 3.88], [3.78, 6.82, 10.97], [10.32, 8.24, 0.11], [3.8, 7.08, 8.24], [10.47, 8.08, 8.27]], "Si": [[8.8, 5.94, 5.14], [10.23, 2.97, 7.03], [5.36, 3.87, 4.11], [5.3, 7.71, 2.39], [5.21, 8.05, 5.29], [10.5, 10.32, 5.87], [1.51, 4.94, 9.4], [9.79, 8.58, 4.57], [6.49, 1.19, 8.29], [3.73, 9.99, 3.52], [2.76, 6.87, 9.6], [7.36, 2.73, 4.25], [9.77, 1.07, 3.49], [9.35, 1.2, 5.79], [9.84, 2.58, 9.26], [3.16, 6.2, 4.07], [1.18, 8.16, 2.99], [3.37, 1.18, 3.47], [10.34, 5.18, 9.82], [7.08, 9.28, 10.23], [2.88, 6.78, 6.81], [3.93, 3.13, 7.62], [4.11, 2.15, 5.46], [7.85, 10.45, 8.41], [9.81, 7.4, 9.71], [9.11, 4.2, 3.61], [2.93, 6.58, 1.29], [9.26, 1.52, 1.23], [2.03, 0.92, 6.19], [7.41, 9.22, 6.5], [11.05, 2.6, 0.13], [10.41, 4.81, 0.97], [5.1, 10.53, 0.98], [1.08, 3.11, 5.96], [8.09, 10.61, 1.53], [5.46, 6.84, 10.65], [0.97, 8.75, 8.27], [0.88, 5.19, 2.58], [7.8, 6.29, 1.26], [1.16, 10.76, 4.43], [6.13, 10.7, 5.21], [2.19, 2.93, 10.34], [0.92, 8.62, 0.12], [8.43, 4.49, 6.9], [2.27, 4.62, 7.19], [9.87, 0.23, 9.11], [7.86, 7.62, 3.87], [5.58, 3.67, 1.8], [5.0, 8.32, 8.17], [7.47, 2.39, 6.53], [0.59, 10.9, 7.74], [6.94, 0.63, 3.3], [0.26, 3.44, 3.86], [7.8, 3.38, 1.1], [1.14, 1.54, 2.95], [10.94, 7.04, 6.96], [5.1, 1.45, 2.04], [9.54, 8.65, 1.63]]}}, "density": {"method": "It's an input.", "g_per_cm3": 2.49}, "pressure": {"method": "The static pressure at that density, in r²SCAN+rVV10 by our DFT code.", "known_error": "It was within 1.5 GPa of VASP's in 19 films. It depends on the quench, and isn't a prediction of a deposited film's stress.", "gpa": 7.2}, "thermal_conductivity": {"method": "Calculated by the harmonic theory of Allen and Feldman, in r²SCAN+rVV10 without spin, by our plane-wave PAW DFT code. That relaxed the cell's atoms again at its volume, to 0.003 eV/Å, and found its force constants by perturbation theory, at 500 eV and the k-point (¼, ¼, ¼). They were interpolated to 4×4×4 wavevectors. The long-ranged forces of the Born charges are left out in this cell, where the filled and empty levels at that k-point, which may be a defect's, lie within 0.5 eV, and the levels there are smeared by 0.05 eV. A mode's diffusivity sums its couplings to the others by the heat flux, and we gave that sum's delta function a Gaussian's standard deviation of 1.4 meV, which is four spacings of the lower half of the modes. The modes have Bose–Einstein statistics, and the structure is frozen at every temperature. Anharmonicity, the long free paths of sound waves, any electrons' heat and a film's interfaces are left out.", "known_error": "It failed its check, and can read far too low. For 17 films of silicon nitride, silicon and carbon at room temperature, it gave a median 0.7 of the measured value, and 0.4 to 1.0 for eight in ten. It told them apart no better than one constant does. Hydrogenated silicon came out at a third of the measured value, and a bulk diamond-like carbon at under a tenth. Three carbon films read 0.8 to 1.5 at room temperature, and 0.4 to 0.9 at 100 K.", "cautions": ["Some of these results are doubtful; see the notes after them."], "at_300_k_w_per_m_k": 0.775, "along_x_y_and_z_at_300_k_w_per_m_k": [0.798, 0.587, 0.94], "by_temperature_w_per_m_k": {"100 K": 0.394, "150 K": 0.554, "200 K": 0.658, "250 K": 0.727, "300 K": 0.775, "400 K": 0.834, "500 K": 0.868, "600 K": 0.888}, "notes_on_the_results": {"cautions": ["In this cell, halving or doubling the Gaussian changes the value at 100 K by 12%."]}}, "notes_on_the_results": {"remarks": ["The cells together hold free molecules, which a real film might lose: 2 CH4."]}, "run_times": ["r²SCAN+rVV10 relaxation, perturbation theory and Allen–Feldman sums in our DFT code (123 atoms): 759 s on 16 vCPUs (AMD EPYC)."]}